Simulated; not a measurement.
{"material": "amorphous Y₂O₃ on Si", "family": "amorphous insulators on silicon, germanium and other cubic channels", "design": {"channel": "Si", "host": "Y", "guest": null, "share": 0.3, "nitrogen": 0}, "what": "one periodic stack of amorphous Y₂O₃ and Si(001), with two interfaces", "formula": "Y44O82Si88", "method": "A stack is periodic, with two abrupt interfaces on Si(001), and has no native oxide, interlayer, hydrogen or fixed charge. The insulator has just enough extra anions to take the electrons of the faces' cut bonds. The insulator was melted and quenched between the faces by the learned potential PET-MAD, with every mass set to 25 u, under restraints that keep the channel whole, its back bonds free of anions, the anions apart and the film unpolarised. Then r²SCAN relaxed it for up to about eight steps at one k-point, with the channel's inner planes held, and lined up the two sides by the potentials at their atoms. The insulator's edges are medians over 6 cells of the glass alone, which PET-MAD quenched and r²SCAN relaxed. They are from PBE0 with 1/ε∞ of exact exchange, in one snapshot of PET-MAD's zero-point and 300 K vibrations. The channel's edges are HSE06's at r²SCAN's lattice, with the valence edge raised as spin–orbit coupling raises r²SCAN's. The code is our DFT code, but for the channel's lattice and spin–orbit shift and the glass's ε∞, which are VASP's.", "check_against_measurements": {"summary": "This method failed its check, against internal photoemission from one group on 12 channels and photoemission from seven groups on silicon. Between channels, a change in the insulator's conduction edge over the channel's valence edge was 0.68 eV off (root mean square), where 0.5 was allowed and predicting no change gives 0.70. A change of insulator was 0.69 eV off for electrons, against 0.64, and 0.87 for holes, against 0.92. Without silica, both were about twice as far off as predicting no change. Against internal photoemission, the conduction edges of insulators other than silica lay 0.5 eV too low on silicon, on average, and 0.5 eV too high on germanium. Barriers for holes were 0.7 eV too high on average, and Al₂O₃'s and HfO₂'s on silicon 0.9 to 2.3 eV too high. Nine of the alloy channels weren't compared, SiGe among them. The channel's gap, which the barrier for electrons subtracts, is unchecked, as are the density, the permittivity and the bonds.", "properties": {}}, "caveats": ["The potential feels no long-range field, and it sets where the ions near the interface end up, and so the interface's dipole. Melting eight pairs again in r²SCAN moved their mean barriers by up to 0.7 eV, and the standard errors leave that out.", "A stack has a gap if r²SCAN gives it over 0.3 eV at its one k-point. The others are averaged in, and the mean is unsound if they are the majority.", "By our own rule, a cell is partly crystallised if its cations' strongest Bragg peak is over half a perfect crystal's. Glassy ones have 0.15 to 0.4 of it, and some lie between.", "The hybrid's gaps of these glasses can miss those of real films by about 2 eV either way. Silica's is 9.9 eV against a measured 8.9 (Afanas'ev and Stesmans, 2000)."], "against_photoemission": "In this design's mean, the insulator's conduction edge over the channel's valence edge is 0.16 eV below the median of 2 series of measurements (whose values span 0.4 eV), and the barrier for holes is 0.18 eV below the median of 2 series of measurements (whose values span 0.8 eV).", "this_stack": {"electron_barrier_ev": 1.641, "hole_barrier_ev": 2.705, "r2scan_gap_at_one_k_point_ev": 1.229}, "mean_of_all_stacks": {"electron_barrier_ev": 1.638, "hole_barrier_ev": 2.708, "percent_with_a_gap": 100.0}, "partly_crystallised": false, "strongest_bragg_peak_of_the_cations": 0.437, "mean_atom_of_the_channel_faces": {"bonds_to_insulator_anions": 2.0, "bonds_to_insulator_cations": 0.0, "bonds_along_the_face": 0.0, "share_with_under_four_bonds": 0.0}, "largest_force_left_ev_angstrom": 0.105, "quench_ps": 14.1, "structure_from_learned_potential": {"lattice_angstrom": [[10.88, 0.0, 0.0], [0.0, 10.88, 0.0], [0.0, 0.0, 30.92]], "sites_fractional": [["Si", 0.0166, 0.0256, 0.4428], ["Si", 0.2339, 0.2323, 0.439], ["Si", 0.9662, 0.5032, 0.4459], ["Si", 0.2866, 0.7618, 0.445], ["Si", 0.4774, 0.9885, 0.4402], ["Si", 0.7819, 0.274, 0.4405], ["Si", 0.5258, 0.5185, 0.4368], ["Si", 0.7204, 0.7351, 0.4349], ["Si", 0.1205, 0.3879, 0.4025], ["Si", 0.3709, 0.1247, 0.3945], ["Si", 0.1256, 0.8689, 0.4034], ["Si", 0.3797, 0.6256, 0.3952], ["Si", 0.633, 0.373, 0.3962], ["Si", 0.8841, 0.1321, 0.3953], ["Si", 0.6187, 0.8832, 0.3942], ["Si", 0.8656, 0.6244, 0.3941], ["Si", 0.0073, 0.2591, 0.3527], ["Si", 0.2448, 0.994, 0.3533], ["Si", 0.0008, 0.7513, 0.3545], ["Si", 0.2485, 0.5003, 0.3539], ["Si", 0.501, 0.2504, 0.3528], ["Si", 0.7534, 0.0044, 0.3526], ["Si", 0.5004, 0.7522, 0.3506], ["Si", 0.7485, 0.498, 0.35], ["Si", 0.125, 0.125, 0.3079], ["Si", 0.375, 0.375, 0.3079], ["Si", 0.125, 0.625, 0.3079], ["Si", 0.375, 0.875, 0.3079], ["Si", 0.625, 0.125, 0.3079], ["Si", 0.875, 0.375, 0.3079], ["Si", 0.625, 0.625, 0.3079], ["Si", 0.875, 0.875, 0.3079], ["Si", 0.0, 0.0, 0.2639], ["Si", 0.25, 0.25, 0.2639], ["Si", 0.0, 0.5, 0.2639], ["Si", 0.25, 0.75, 0.2639], ["Si", 0.5, 0.0, 0.2639], ["Si", 0.75, 0.25, 0.2639], ["Si", 0.5, 0.5, 0.2639], ["Si", 0.75, 0.75, 0.2639], ["Si", 0.125, 0.375, 0.2199], ["Si", 0.375, 0.125, 0.2199], ["Si", 0.125, 0.875, 0.2199], ["Si", 0.375, 0.625, 0.2199], ["Si", 0.625, 0.375, 0.2199], ["Si", 0.875, 0.125, 0.2199], ["Si", 0.625, 0.875, 0.2199], ["Si", 0.875, 0.625, 0.2199], ["Si", 0.0, 0.25, 0.1759], ["Si", 0.25, 0.0, 0.1759], ["Si", 0.0, 0.75, 0.1759], ["Si", 0.25, 0.5, 0.1759], ["Si", 0.5, 0.25, 0.1759], ["Si", 0.75, 0.0, 0.1759], ["Si", 0.5, 0.75, 0.1759], ["Si", 0.75, 0.5, 0.1759], ["Si", 0.125, 0.125, 0.1319], ["Si", 0.375, 0.375, 0.1319], ["Si", 0.125, 0.625, 0.1319], ["Si", 0.375, 0.875, 0.1319], ["Si", 0.625, 0.125, 0.1319], ["Si", 0.875, 0.375, 0.1319], ["Si", 0.625, 0.625, 0.1319], ["Si", 0.875, 0.875, 0.1319], ["Si", 0.0026, 0.999, 0.0861], ["Si", 0.2513, 0.2491, 0.0855], ["Si", 0.0032, 0.4991, 0.0871], ["Si", 0.2511, 0.7499, 0.0872], ["Si", 0.5009, 0.9984, 0.0887], ["Si", 0.7522, 0.251, 0.089], ["Si", 0.5021, 0.5002, 0.086], ["Si", 0.7525, 0.7477, 0.086], ["Si", 0.1316, 0.3816, 0.0407], ["Si", 0.3772, 0.1168, 0.0426], ["Si", 0.128, 0.8719, 0.0405], ["Si", 0.3818, 0.6322, 0.0417], ["Si", 0.6351, 0.3756, 0.0429], ["Si", 0.881, 0.135, 0.0443], ["Si", 0.6285, 0.8797, 0.0438], ["Si", 0.8803, 0.6218, 0.0412], ["Si", 0.9906, 0.2723, 0.9972], ["Si", 0.2739, 0.9727, 0.9952], ["Si", 0.017, 0.7315, 0.9954], ["Si", 0.2409, 0.5284, 0.997], ["Si", 0.5248, 0.2284, 0.0034], ["Si", 0.7369, 0.0269, 0.0029], ["Si", 0.4919, 0.7757, 0.9975], ["Si", 0.7793, 0.4774, 0.9959], ["O", 0.4932, 0.8483, 0.816], ["Y", 0.9906, 0.017, 0.9303], ["Y", 0.6501, 0.8186, 0.6153], ["O", 0.192, 0.1802, 0.7706], ["Y", 0.7624, 0.7282, 0.9112], ["O", 0.4043, 0.9892, 0.7428], ["O", 0.029, 0.8387, 0.7235], ["O", 0.8858, 0.4944, 0.5691], ["O", 0.4334, 0.4583, 0.5695], ["O", 0.9832, 0.5903, 0.487], ["O", 0.4375, 0.4735, 0.7977], ["O", 0.7113, 0.5133, 0.6737], ["O", 0.9847, 0.6092, 0.6785], ["Y", 0.5127, 0.8153, 0.7385], ["Y", 0.3621, 0.0236, 0.8146], ["Y", 0.8605, 0.9795, 0.7107], ["Y", 0.4689, 0.6252, 0.534], ["O", 0.6137, 0.6175, 0.8756], ["Y", 0.3334, 0.1811, 0.9152], ["Y", 0.4754, 0.8308, 0.8927], ["O", 0.6446, 0.3124, 0.5666], ["Y", 0.1607, 0.6004, 0.9047], ["O", 0.4804, 0.4663, 0.4831], ["O", 0.2959, 0.4976, 0.9493], ["O", 0.9956, 0.7701, 0.5707], ["O", 0.1356, 0.3422, 0.6474], ["O", 0.237, 0.1631, 0.8564], ["Y", 0.3231, 0.638, 0.8146], ["O", 0.1304, 0.1251, 0.4575], ["O", 0.349, 0.1906, 0.5754], ["Y", 0.0271, 0.798, 0.6471], ["Y", 0.9998, 0.8338, 0.8069], ["Y", 0.4861, 0.4869, 0.7275], ["O", 0.882, 0.3716, 0.9784], ["O", 0.6167, 0.6336, 0.454], ["O", 0.6408, 0.6414, 0.5715], ["O", 0.535, 0.0436, 0.4842], ["O", 0.5109, 0.7931, 0.6676], ["O", 0.3008, 0.2615, 0.4851], ["Y", 0.7942, 0.6641, 0.7108], ["Y", 0.2847, 0.3316, 0.8135], ["Y", 0.1987, 0.1397, 0.5326], ["O", 0.6686, 0.8987, 0.8884], ["O", 0.1632, 0.6354, 0.6145], ["O", 0.8672, 0.1513, 0.8966], ["Y", 0.4724, 0.3028, 0.5282], ["Y", 0.7151, 0.6041, 0.8129], ["Y", 0.3536, 0.9897, 0.6155], ["O", 0.7262, 0.5306, 0.9507], ["O", 0.9845, 0.2935, 0.8303], ["O", 0.9623, 0.782, 0.9498], ["O", 0.9687, 0.5345, 0.8857], ["O", 0.4199, 0.3412, 0.8753], ["O", 0.7986, 0.9807, 0.9583], ["O", 0.33, 0.1204, 0.667], ["O", 0.1777, 0.9461, 0.7934], ["Y", 0.527, 0.4605, 0.9208], ["Y", 0.842, 0.2997, 0.5466], ["O", 0.1494, 0.4591, 0.7631], ["O", 0.3335, 0.6693, 0.7332], ["Y", 0.7575, 0.3244, 0.6935], ["O", 0.2802, 0.6969, 0.4927], ["O", 0.3823, 0.755, 0.5814], ["O", 0.617, 0.633, 0.7516], ["O", 0.215, 0.0264, 0.9511], ["Y", 0.0166, 0.495, 0.6227], ["O", 0.9156, 0.3188, 0.7348], ["Y", 0.9509, 0.9701, 0.5623], ["Y", 0.1165, 0.6419, 0.7349], ["Y", 0.0698, 0.1063, 0.8256], ["Y", 0.8433, 0.6748, 0.5367], ["O", 0.3793, 0.8795, 0.4533], ["O", 0.5575, 0.2876, 0.6535], ["O", 0.5524, 0.9931, 0.6047], ["O", 0.9007, 0.6186, 0.7705], ["O", 0.1269, 0.6281, 0.9814], ["O", 0.0482, 0.2106, 0.9551], ["Y", 0.8603, 0.3544, 0.8958], ["Y", 0.7078, 0.9327, 0.8167], ["O", 0.4366, 0.5123, 0.6561], ["Y", 0.3486, 0.3206, 0.6405], ["O", 0.9639, 0.9849, 0.6307], ["O", 0.8918, 0.0311, 0.785], ["O", 0.9453, 0.9964, 0.4877], ["O", 0.2255, 0.8651, 0.6589], ["Y", 0.4741, 0.1759, 0.723], ["O", 0.7928, 0.1043, 0.5609], ["O", 0.7118, 0.8698, 0.7474], ["O", 0.1911, 0.9572, 0.5608], ["O", 0.8524, 0.2948, 0.627], ["O", 0.46, 0.2906, 0.9619], ["O", 0.8771, 0.3821, 0.4608], ["O", 0.8095, 0.8101, 0.6616], ["O", 0.2064, 0.4921, 0.8492], ["Y", 0.6755, 0.1025, 0.9055], ["O", 0.8186, 0.7647, 0.8399], ["O", 0.6755, 0.131, 0.8298], ["O", 0.6269, 0.3177, 0.7493], ["O", 0.0454, 0.1108, 0.7001], ["O", 0.7385, 0.2092, 0.4847], ["O", 0.45, 0.0379, 0.8891], ["O", 0.3838, 0.8737, 0.9796], ["Y", 0.1967, 0.99, 0.7217], ["O", 0.4379, 0.1987, 0.7941], ["Y", 0.0107, 0.1782, 0.6348], ["Y", 0.7246, 0.998, 0.5044], ["Y", 0.8254, 0.237, 0.7909], ["Y", 0.3456, 0.6894, 0.6505], ["O", 0.7726, 0.797, 0.4784], ["Y", 0.6078, 0.4693, 0.6143], ["Y", 0.1922, 0.7534, 0.5549], ["O", 0.0208, 0.947, 0.8668], ["O", 0.7692, 0.4133, 0.8261], ["O", 0.1259, 0.6836, 0.8041], ["O", 0.5555, 0.73, 0.9529], ["O", 0.3498, 0.3334, 0.7137], ["O", 0.6594, 0.3152, 0.8993], ["Y", 0.5714, 0.3145, 0.8278], ["Y", 0.1221, 0.2984, 0.7227], ["O", 0.0301, 0.1917, 0.5615], ["Y", 0.0109, 0.4947, 0.8164], ["Y", 0.6692, 0.1488, 0.6169], ["O", 0.6283, 0.126, 0.9833], ["O", 0.7706, 0.8653, 0.5579], ["O", 0.3124, 0.7161, 0.8795], ["O", 0.7323, 0.1163, 0.6857]]}, "structure_after_r2scan": {"lattice_angstrom": [[10.88, 0.0, 0.0], [0.0, 10.88, 0.0], [0.0, 0.0, 30.92]], "sites_fractional": [["Si", 0.0132, 0.0227, 0.4429], ["Si", 0.2286, 0.2299, 0.4398], ["Si", 0.965, 0.5016, 0.4453], ["Si", 0.286, 0.7603, 0.4445], ["Si", 0.4749, 0.9869, 0.4409], ["Si", 0.7818, 0.2722, 0.4408], ["Si", 0.5262, 0.5158, 0.4368], ["Si", 0.7179, 0.7335, 0.4347], ["Si", 0.1192, 0.3869, 0.4029], ["Si", 0.3686, 0.1245, 0.3956], ["Si", 0.1242, 0.8669, 0.4039], ["Si", 0.3796, 0.6238, 0.3955], ["Si", 0.6328, 0.3708, 0.3964], ["Si", 0.8824, 0.1301, 0.3954], ["Si", 0.6165, 0.8827, 0.3946], ["Si", 0.8643, 0.6236, 0.3942], ["Si", 0.0062, 0.2577, 0.3527], ["Si", 0.2441, 0.9931, 0.3536], ["Si", 0.9999, 0.7501, 0.3542], ["Si", 0.248, 0.499, 0.3538], ["Si", 0.4997, 0.2489, 0.3529], ["Si", 0.7519, 0.0031, 0.3525], ["Si", 0.4993, 0.7509, 0.3506], ["Si", 0.7479, 0.497, 0.35], ["Si", 0.125, 0.125, 0.3079], ["Si", 0.375, 0.375, 0.3079], ["Si", 0.125, 0.625, 0.3079], ["Si", 0.375, 0.875, 0.3079], ["Si", 0.625, 0.125, 0.3079], ["Si", 0.875, 0.375, 0.3079], ["Si", 0.625, 0.625, 0.3079], ["Si", 0.875, 0.875, 0.3079], ["Si", 0.0, 0.0, 0.2639], ["Si", 0.25, 0.25, 0.2639], ["Si", 0.0, 0.5, 0.2639], ["Si", 0.25, 0.75, 0.2639], ["Si", 0.5, 0.0, 0.2639], ["Si", 0.75, 0.25, 0.2639], ["Si", 0.5, 0.5, 0.2639], ["Si", 0.75, 0.75, 0.2639], ["Si", 0.125, 0.375, 0.2199], ["Si", 0.375, 0.125, 0.2199], ["Si", 0.125, 0.875, 0.2199], ["Si", 0.375, 0.625, 0.2199], ["Si", 0.625, 0.375, 0.2199], ["Si", 0.875, 0.125, 0.2199], ["Si", 0.625, 0.875, 0.2199], ["Si", 0.875, 0.625, 0.2199], ["Si", 0.0, 0.25, 0.1759], ["Si", 0.25, 0.0, 0.1759], ["Si", 0.0, 0.75, 0.1759], ["Si", 0.25, 0.5, 0.1759], ["Si", 0.5, 0.25, 0.1759], ["Si", 0.75, 0.0, 0.1759], ["Si", 0.5, 0.75, 0.1759], ["Si", 0.75, 0.5, 0.1759], ["Si", 0.125, 0.125, 0.1319], ["Si", 0.375, 0.375, 0.1319], ["Si", 0.125, 0.625, 0.1319], ["Si", 0.375, 0.875, 0.1319], ["Si", 0.625, 0.125, 0.1319], ["Si", 0.875, 0.375, 0.1319], ["Si", 0.625, 0.625, 0.1319], ["Si", 0.875, 0.875, 0.1319], ["Si", 0.0013, 0.9992, 0.0865], ["Si", 0.2493, 0.2498, 0.0859], ["Si", 0.0019, 0.4987, 0.0871], ["Si", 0.25, 0.7496, 0.0873], ["Si", 0.4994, 0.999, 0.0892], ["Si", 0.7511, 0.251, 0.089], ["Si", 0.5003, 0.5005, 0.0865], ["Si", 0.7515, 0.7478, 0.0867], ["Si", 0.1272, 0.378, 0.0401], ["Si", 0.3729, 0.1161, 0.0438], ["Si", 0.1222, 0.8693, 0.0413], ["Si", 0.3791, 0.6305, 0.0418], ["Si", 0.6285, 0.3732, 0.0437], ["Si", 0.8782, 0.1321, 0.0443], ["Si", 0.6246, 0.8773, 0.0449], ["Si", 0.8758, 0.6206, 0.0419], ["Si", 0.9802, 0.2724, 0.9967], ["Si", 0.2665, 0.9737, 0.9977], ["Si", 0.0135, 0.7266, 0.9958], ["Si", 0.2371, 0.526, 0.9977], ["Si", 0.5208, 0.2237, 0.0039], ["Si", 0.7327, 0.0225, 0.0039], ["Si", 0.4852, 0.778, 0.9983], ["Si", 0.7695, 0.4778, 0.9978], ["O", 0.486, 0.8362, 0.8155], ["Y", 0.9843, 0.006, 0.9303], ["Y", 0.6426, 0.8047, 0.6159], ["O", 0.1872, 0.163, 0.7705], ["Y", 0.7528, 0.7217, 0.9128], ["O", 0.3947, 0.9748, 0.7425], ["O", 0.022, 0.8217, 0.7221], ["O", 0.881, 0.4897, 0.5651], ["O", 0.4238, 0.4515, 0.568], ["O", 0.9842, 0.5895, 0.4864], ["O", 0.4329, 0.4564, 0.7959], ["O", 0.6769, 0.4985, 0.679], ["O", 0.9668, 0.5898, 0.6779], ["Y", 0.5037, 0.8023, 0.7386], ["Y", 0.352, 0.0089, 0.8144], ["Y", 0.8594, 0.9606, 0.7101], ["Y", 0.4621, 0.6179, 0.5334], ["O", 0.604, 0.6097, 0.8766], ["Y", 0.3303, 0.1706, 0.9142], ["Y", 0.4689, 0.816, 0.8906], ["O", 0.6307, 0.3013, 0.5678], ["Y", 0.1584, 0.5828, 0.904], ["O", 0.4803, 0.4599, 0.4828], ["O", 0.2922, 0.4899, 0.9505], ["O", 0.9863, 0.7609, 0.5697], ["O", 0.1185, 0.3226, 0.649], ["O", 0.2286, 0.1506, 0.8565], ["Y", 0.3154, 0.6203, 0.8133], ["O", 0.125, 0.1232, 0.4579], ["O", 0.3385, 0.1803, 0.5763], ["Y", 0.0198, 0.7774, 0.6459], ["Y", 0.9947, 0.8184, 0.8088], ["Y", 0.4733, 0.4853, 0.7247], ["O", 0.8712, 0.3727, 0.9805], ["O", 0.6167, 0.6305, 0.455], ["O", 0.6305, 0.6295, 0.5731], ["O", 0.5331, 0.041, 0.4853], ["O", 0.5142, 0.7534, 0.6692], ["O", 0.2899, 0.2591, 0.487], ["Y", 0.7783, 0.6498, 0.7106], ["Y", 0.2774, 0.3168, 0.812], ["Y", 0.1833, 0.1356, 0.5339], ["O", 0.6616, 0.8884, 0.8876], ["O", 0.1506, 0.6231, 0.6144], ["O", 0.8616, 0.1277, 0.8933], ["Y", 0.4614, 0.296, 0.5276], ["Y", 0.708, 0.5916, 0.8144], ["Y", 0.334, 0.9804, 0.6146], ["O", 0.7119, 0.5329, 0.9537], ["O", 0.9777, 0.2783, 0.8302], ["O", 0.9551, 0.777, 0.9509], ["O", 0.9674, 0.5132, 0.8867], ["O", 0.4179, 0.3277, 0.8751], ["O", 0.7913, 0.9733, 0.9592], ["O", 0.3121, 0.1077, 0.6683], ["O", 0.1686, 0.9301, 0.7933], ["Y", 0.5265, 0.4468, 0.9204], ["Y", 0.8321, 0.2947, 0.5481], ["O", 0.1364, 0.4414, 0.7632], ["O", 0.3259, 0.6499, 0.7329], ["Y", 0.7439, 0.3112, 0.6926], ["O", 0.2781, 0.6923, 0.4918], ["O", 0.3696, 0.7437, 0.5807], ["O", 0.6072, 0.6235, 0.7548], ["O", 0.2049, 0.0317, 0.9546], ["Y", 0.0009, 0.4739, 0.6219], ["O", 0.9046, 0.3009, 0.733], ["Y", 0.9453, 0.961, 0.5632], ["Y", 0.0994, 0.6227, 0.7346], ["Y", 0.0619, 0.0909, 0.8255], ["Y", 0.8366, 0.6684, 0.5351], ["O", 0.3782, 0.8773, 0.4547], ["O", 0.5474, 0.267, 0.6567], ["O", 0.5345, 0.9757, 0.6104], ["O", 0.891, 0.6061, 0.7699], ["O", 0.1243, 0.6254, 0.9815], ["O", 0.0226, 0.216, 0.951], ["Y", 0.8658, 0.3306, 0.8964], ["Y", 0.7014, 0.9204, 0.8162], ["O", 0.4162, 0.4922, 0.6541], ["Y", 0.3289, 0.3034, 0.6415], ["O", 0.9702, 0.966, 0.6307], ["O", 0.8839, 0.0124, 0.786], ["O", 0.943, 0.9938, 0.4883], ["O", 0.2217, 0.8497, 0.6586], ["Y", 0.4557, 0.1661, 0.7244], ["O", 0.7847, 0.0965, 0.5633], ["O", 0.6993, 0.8645, 0.7458], ["O", 0.1795, 0.948, 0.5591], ["O", 0.8446, 0.3163, 0.626], ["O", 0.4569, 0.2804, 0.9613], ["O", 0.8758, 0.3814, 0.4607], ["O", 0.8032, 0.7952, 0.6615], ["O", 0.2018, 0.4761, 0.8483], ["Y", 0.6686, 0.0892, 0.905], ["O", 0.8126, 0.7515, 0.8411], ["O", 0.6675, 0.1161, 0.8309], ["O", 0.6318, 0.275, 0.7507], ["O", 0.0343, 0.092, 0.7022], ["O", 0.7386, 0.2065, 0.4853], ["O", 0.4408, 0.023, 0.8888], ["O", 0.3744, 0.8739, 0.9819], ["Y", 0.1882, 0.973, 0.7209], ["O", 0.4291, 0.1839, 0.7951], ["Y", 0.9727, 0.1632, 0.6395], ["Y", 0.7237, 0.9937, 0.5038], ["Y", 0.8154, 0.2214, 0.7899], ["Y", 0.3355, 0.6752, 0.6485], ["O", 0.7715, 0.7958, 0.478], ["Y", 0.5903, 0.4577, 0.6149], ["Y", 0.1808, 0.7406, 0.553], ["O", 0.0218, 0.9309, 0.8681], ["O", 0.763, 0.4, 0.8249], ["O", 0.1169, 0.6655, 0.8035], ["O", 0.5498, 0.7362, 0.9536], ["O", 0.3384, 0.3242, 0.7149], ["O", 0.6616, 0.3038, 0.9003], ["Y", 0.5657, 0.2999, 0.8271], ["Y", 0.1108, 0.2801, 0.7226], ["O", 0.0173, 0.1838, 0.5655], ["Y", 0.0008, 0.4789, 0.8167], ["Y", 0.6482, 0.1349, 0.6147], ["O", 0.6252, 0.1219, 0.9848], ["O", 0.7605, 0.8583, 0.5584], ["O", 0.3062, 0.7006, 0.878], ["O", 0.7714, 0.1085, 0.6717]]}, "definitions": "The barrier for holes is the channel's valence edge less the insulator's, and that for electrons is the insulator's conduction edge less the channel's. By our own rule, the glass's valence edge passes over one filled level for every 20 anions, which in oxides usually puts it 0.2 to 0.7 eV under the highest, and with nitrogen can put it further. Its conduction edge passes over up to as many empty levels that are spread over fewer than ten atoms.", "run_times": ["r²SCAN and HSE06 on the channel's crystal in our DFT code (8 atoms): 26 s on 16 vCPUs (Intel Xeon).", "melt, quench and vibrations of the glass with PET-MAD, 6 runs (100 atoms): 794 to 1,457 s each on 4 vCPUs (AMD EPYC, Intel Xeon).", "r²SCAN relaxation of the glass in our DFT code, 6 runs (100 atoms): 71 to 793 s each on 16 vCPUs (AMD EPYC, Intel Xeon).", "levels of the glass in our DFT code, once with HSE06 and twice with dielectric-dependent PBE0, 6 runs (100 atoms): 268 to 374 s each on 16 vCPUs (AMD EPYC, Intel Xeon).", "melt and quench of the insulator on the channel with PET-MAD, 10 runs (214 atoms): 526 to 1,783 s each on 16 vCPUs (AMD EPYC, Intel Xeon).", "r²SCAN relaxation of the stack in our DFT code, 10 runs (214 atoms): 92 to 303 s each on 16 vCPUs (AMD EPYC, Intel Xeon)."]}